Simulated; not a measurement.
{"property": "adsorption energy", "adsorbate": "Si2Cl6", "adsorbate_name": "hexachlorodisilane", "adsorbate_formula": "Cl6Si2", "surface": "bare bixbyite Y₂O₃(111)", "series": ["Adsorption of Si2Cl6 on bare oxides, changing the oxide", "Adsorption of Si2Cl6 on bixbyite Y₂O₃(111), changing how the surface is ended"], "definition": "The energy of the slab with one adsorbate, less those of the relaxed clean slab and the free adsorbate, so that a negative one means binding. It has no zero-point, thermal or spin–orbit term.", "method": "Plane-wave PAW DFT, with a dipole correction and Gaussian smearing of 0.01 eV, extrapolated to none. r²SCAN+rVV10 relaxed the slabs at a cutoff of 570 eV with the Γ point. rev-vdW-DF2, RPBE-D3, HSE06-D3 and ωB97M-V are self-consistent single points on those structures, at 510 eV (570 for ωB97M-V). D3 is the dftd3 library's, with zero damping for RPBE and Becke–Johnson damping for HSE06. The free adsorbate is in a box, at Γ. The DFT code's cutoffs are the middle of a smooth edge, and its single points have its search for lower electronic states. The slab's runs have no spin, and that with the adsorbate was tested for a magnetic state.", "slab": "The slab was cut from the bulk crystal, with 3 trilayers, of which the lowest is held. Its back is bare and relaxed. Its cell has 72 O and 48 Y, and one adsorbate on one side, which is 0.52 per nm².", "search": "The learned potential PET-MAD with D3 and another learned potential proposed poses from 240 starts and 48 further moves. DFT took a few steps in 12 trials, and went on to relax 4. The search was for the whole molecule, and didn't look for its reactions, whose products may lie much lower. Starts were put in contact, so a barrier may lie between the gas and a structure here.", "known_errors": "Against 25 measured energies of small molecules on bare MgO, TiO₂ and ZnO, r²SCAN+rVV10 passed our check. It missed them by 0.12 eV on average (20% of their mean), always binding too strongly, and changes between like cases by 0.08 eV (23%). The other methods' errors in the energies were 9% in rev-vdW-DF2, 17% in RPBE-D3, 24% in HSE06-D3 and 19% in ωB97M-V. None of those adsorbates had Cl or Si, so this case counts as unchecked. In 76 adsorptions of molecules on silicon and, less often, its oxide and nitride, mostly weak ones, the mean differences from our values corrected to CCSD(T) were 8% (0.05 eV) for r²SCAN+rVV10, 10% for rev-vdW-DF2, 12% for ωB97M-V, 15% for RPBE-D3 and 17% for HSE06-D3. In 70 random cases, two searches that were at least as thorough as this one differed by over 0.05 eV in five (by up to 1.2 eV, or about 50%), and in a sixth only one of them found a minimum with the molecule whole. So a lower structure is missed in a few per cent or more. In 25 cases, 1.3 to 2 times the area moved the energy by 0.02 eV on average (1%), and 0.19 at most. In 27 cases on nine crystalline faces, a slab half as thick again moved it by 0.01 eV on average (1%) and 0.08 at most, but on rutile TiO₂(110) the thickness moved it by up to 0.3 eV (12%).", "adsorption_energy_eV": {"r²SCAN+rVV10": -2.45, "rev-vdW-DF2": -2.11, "RPBE-D3": -1.81, "HSE06-D3": -2.85, "ωB97M-V": -2.56}, "agreement": "The 5 functionals agree on the sign. They span 1.04 eV, or 42% of r²SCAN+rVV10's value.", "lower_product_from_another_start": {"about": "So in r²SCAN+rVV10 the whole adsorbate is at best metastable. The barrier to this wasn't calculated and may be high, and other products may lie lower.", "binding": "It is split into Cl4Si2 (bonded to the surface's O) and 2 × Cl (bonded to the surface's Y). Within the adsorbate 2 Si–Cl bonds opened.", "energy_from_the_same_zero_eV": {"r²SCAN+rVV10": -7.39, "rev-vdW-DF2": -6.65, "RPBE-D3": -6.3, "HSE06-D3": -7.78, "ωB97M-V": -7.76}}, "log10_of_the_desorption_rate_per_s": {"about": "Only an estimate, which takes the binding energy for the barrier. Its prefactor of 1e16 per second is assumed, and could be off by two or three powers of ten. Each 0.1 eV of error in the energy is about another, and r²SCAN+rVV10 mostly binds too strongly, so the true rate is probably higher, and may lie outside the range. A reaction may come first.", "150 °C": {"r²SCAN+rVV10": -13, "range_over_the_functionals": [-18, -6]}, "300 °C": {"r²SCAN+rVV10": -6, "range_over_the_functionals": [-9, 0]}}, "in_r²SCAN+rVV10": {"geometry": {"about": "A bond here is a distance within 0.4 Å of the sum of two covalent radii, or 0.3 Å with H.", "binding": "1 of its Si is bonded to 1 O of the surface; 2 of its Cl are each bonded to 1 Y of the surface; 1 of its Cl is bonded to 2 Y of the surface.", "bonds_to_the_surface": {"adsorbate Si (which had bonds to 3 Cl and 1 Si) to surface O (which had bonds to 3 Y)": {"ang": [1.64], "bond_index_ICOBI": [0.81]}, "adsorbate Cl (which had bonds to 1 Si) to surface Y (which had bonds to 5 O)": {"ang": [2.86, 3.02, 3.03, 3.16], "bond_index_ICOBI": [0.27, 0.21, 0.17, 0.15]}}, "height_of_its_lowest_Cl_over_the_outermost_O_ang": 1.27, "its_most_changed_bonds_free_and_adsorbed_ang": {"Si–Cl": [[2.034, 2.294], [2.033, 2.214], [2.033, 2.202], [2.033, 2.064]], "Si–Si": [[2.327, 2.402]]}, "largest_move_in_the_slab_but_for_H_ang": {"O": 0.6}, "shortest_distance_to_its_periodic_images_ang": 9.87}, "parts_of_the_energy_eV": {"straining_the_slab": 1.59, "straining_the_adsorbate": 3.61, "joining_the_two_in_those_shapes": -7.65}, "rVV10's_term_within_the_whole_eV": -0.61, "bader_charges_e": {"net_on_the_adsorbate's_atoms": -0.09, "at_its_closest_bonds_before_and_after": {"adsorbate Si (which had bonds to 3 Cl and 1 Si)": [2.27, 2.75], "surface O (which had bonds to 3 Y)": [-1.46, -1.61], "adsorbate Cl (which had bonds to 1 Si)": [-0.76, -0.77], "surface Y (which had bonds to 5 O)": [2.19, 2.2]}}, "dipole_of_the_free_adsorbate_debye": 0.0, "shift_of_the_vacuum_level_on_adsorption_eV": 0.6, "structure": {"about": "In Å, from the slab's nearest atom, with z along the outward normal.", "cell_ang": [[14.966, 0.0, 0.0], [-7.483, 12.961, 0.0], [0.0, 0.0, 29.0]], "adsorbate": ["Si 0.02 0.20 1.62", "Cl 0.71 3.98 2.43", "Si -0.59 2.39 2.42", "Cl -2.02 3.20 0.96", "Cl -1.57 2.43 4.21", "Cl 2.17 1.00 1.72", "Cl -2.16 -0.14 1.86", "Cl 0.53 -1.41 2.80"], "nearest_atoms_of_the_slab": ["O 0.00 0.00 0.00", "Y 1.62 1.38 -1.06", "O -4.02 -0.01 -0.38", "Y -2.15 0.88 -0.98", "O 3.45 0.15 -0.94", "Y -0.09 4.41 -1.23", "O -2.23 5.26 -1.68", "O -0.43 2.18 -1.85", "Y -4.20 4.24 -1.50", "O -3.52 2.20 -2.05", "O 1.91 3.49 -0.84", "O -2.10 -3.12 -0.28", "Y -0.40 -2.28 -1.30"]}}, "orbital_levels_from_the_vacuum_eV": {"about": "A thin slab's edges differ from a thick crystal's, and may be those of either face. An empty level within 1.2 eV of the vacuum is left out.", "r²SCAN+rVV10": {"clean_slab_over_the_whole_zone": {"highest_filled": -5.7, "lowest_empty": -2.19}, "free_adsorbate": {"highest_filled": -7.79, "lowest_empty": -1.72}, "with_the_adsorbate_on_the_mesh": {"highest_filled": -6.29, "lowest_empty": -2.75, "shares_of_those_on_the_adsorbate": [0.14, 0.06]}}, "HSE06": {"clean_slab_over_the_whole_zone": {"highest_filled": -6.37, "lowest_empty": -1.99}, "free_adsorbate": {"highest_filled": -8.34, "lowest_empty": -1.53}, "with_the_adsorbate_on_the_mesh": {"highest_filled": -6.93, "lowest_empty": -2.56, "shares_of_those_on_the_adsorbate": [0.27, 0.03]}}}, "runs_below": "They are those on the slab with its adsorbate, and any that ran out of memory. The references' had like inputs, and are left out with their warnings. The first steps were stopped after six on purpose, which the DFT code can call a failure.", "run_times": ["relaxations with a learned potential, and not DFT (128 atoms): 37 s on one shared H100.", "search for poses with the learned potential PET-MAD-S 1.6.0 and D3 (128 atoms): 1,308 s on 16 vCPUs (Intel Xeon).", "r²SCAN+rVV10 first steps from several poses in the DFT code, 4 runs (128 atoms): 162 to 1,531 s each on 8 vCPUs (AMD EPYC, Intel Xeon).", "r²SCAN+rVV10 relaxation, 3 runs (128 atoms): 170 to 285 s each on 8 vCPUs (AMD EPYC).", "r²SCAN+rVV10 single point, 2 runs (128 atoms): 286 to 303 s each on 16 vCPUs (AMD EPYC, Intel Xeon).", "rev-vdW-DF2 and RPBE single points, 2 runs (128 atoms): 63 to 138 s each on 8 vCPUs (AMD EPYC, Intel Xeon).", "HSE06 single point, 2 runs (128 atoms): 889 to 1,396 s each on 8 vCPUs (AMD EPYC, Intel Xeon).", "run in the DFT code that needed more memory, 2 runs: 595 to 699 s each on 8 vCPUs (AMD EPYC).", "ωB97M-V single point, 2 runs (128 atoms): 2,142 to 2,402 s each on 16 vCPUs (AMD EPYC, Intel Xeon)."]}